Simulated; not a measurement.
{"formula": "RuO2", "space_group": "P4_2/mnm", "property": "the optical frequencies, with the atoms that move in each", "method": {"name": "lattice dynamics at Γ, starting from the crystal as relaxed in BLYP", "program": "our DFT code", "run_in": "BLYP", "as_run": ["Our DFT code calculated the vibrations at Γ by perturbation theory in BLYP, for the relaxed crystal."], "in_general": "The harmonic frequencies at the zone centre of the primitive cell are calculated in the ground state's own method and magnetic order, for a metal or an insulator. They leave out the longitudinal shift, anharmonicity and the rest of the zone, so they can't show that a crystal is stable. Against 15 or more crystals' measurements, r²SCAN's and HSE06's highest frequency was typically 2 or 3% off, more if soft. Our DFT code gives the force constants, or VASP the forces on displaced atoms, from which our own scripts take them. The scripts impose the crystal's symmetry and the acoustic sum rule, and find the modes."}, "notes": ["Our DFT code calculated the vibrations at Γ by perturbation theory in BLYP, for the relaxed crystal."], "values": {"lowest_optical_vibration_at_Γ_in_cm⁻¹": 183, "highest_vibration_at_Γ_without_the_longitudinal_shift_in_cm⁻¹": 650}, "structure": {"cell": {"a": 4.58, "c": 3.151}, "sites": [["Ru", "2a", 0, 0, 0], ["O", "4f", 0.3054, 0.3054, 0]], "relaxed_in": "BLYP", "starting_structure": "a measured one from the Crystallography Open Database"}, "notes_on_the_results": {"notes": ["Optical vibrations at Γ in cm⁻¹, each with the element that has the largest share of its kinetic energy: 183 (94% Ru), 188 (100% O), 266 (×2, 97% Ru), 413 (100% O), 415 (×2, 83% O), 462 (×2, 100% O), 515 (76% O), 559 (94% O), 561 (100% O), 581 (×2, 91% O), 650 (100% O).", "Each element's frequency in cm⁻¹, if one of its atoms moved in every primitive cell, all in step, with the other atoms held, as a root mean square over sites and directions: Ru 249 and O 480. That leaves out the forces between an atom and its own copies, the nearest 3.2 Å away, so an atom that moved alone could be far faster. The root mean square of all the frequencies at Γ, with the three acoustic ones as zero, is 418 cm⁻¹."]}, "run_times": {"this_calculation": ["Our DFT code, BLYP DFPT Γ-point phonons with their ground state (6 atoms, 1,296 k-points): 55 s on 16 vCPUs (Intel Xeon)."]}}